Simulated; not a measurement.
{"formula": "RbNaPuBr6", "space_group": "P-31c", "property": "magnetic ground state among collinear orders", "method": {"name": "r²SCAN+rVV10", "program": "dft", "known_error": "On compounds of Ce, Yb and the actinides in our tests, it told rightly whether a magnet has a net moment or is an antiferromagnet in 29 of 41, and gave moments to 30 of 43 that have no magnetic order."}, "notes": ["The moments are spins alone, and a site's is that within a sphere whose radius is about 0.4 of its atom's shortest bond.", "The values with spin–orbit coupling rest on a further run, with no atom moved and the spins started along c. All the others leave it out. A small change in an actinide's spin doesn't show that the coupling matters little.", "A partly filled 5f shell has several states in r²SCAN, and a calculation can end in one that is up to 0.1 eV per atom above the lowest, with another gap and another ranking of the magnetic orders.", "The moments on plutonium are the spins alone, without the orbital moment, which opposes the spin and is usually as large or larger. The real moments on plutonium, and their order, may be quite different, or they may vanish.", "r²SCAN puts the filled 5f levels of plutonium too high and the empty ones too low, so the real gap may be much wider than r²SCAN's, as it was by 1.5 to 2 eV in our tests of three dioxides."], "caution": "Some of these results are doubtful; see the notes after them.", "structure": {"cell": {"a": 7.456, "c": 13.932}, "sites": [["Rb", "2b", 0, 0, 0], ["Na", "2c", "1/3", "2/3", 0.25], ["Pu", "2d", "2/3", "1/3", 0.25], ["Br", "12i", 0.017, 0.3812, 0.6352]], "relaxed_in": "r²SCAN+rVV10", "starting_structure": "a calculated one from the Alexandria database"}, "values": {"magnetic_order": "ferromagnetic", "kind_of_order_is_decided_in_this_method": false, "net_moment_μB_per_formula_unit": 4.0, "magnetisation_T": 0.14, "site_moments_μB": {"Pu": 4.01, "Br": -0.03}, "with_spin_orbit": {"sizes_of_spin_moments_μB": {"Pu": 3.81}, "net_spin_moment_μB_per_formula_unit": 3.86}, "without_it_on_the_same_k_points": {"sizes_of_spin_moments_μB": {"Pu": 4.01}, "net_spin_moment_μB_per_formula_unit": 4.0}, "list_of_orders_from_another_structure_or_filling": [{"order": "spins opposed in 2/3 of the Pu–Pu pairs at 7.47 Å and 1/3 at 8.18 Å", "energy_meV_per_magnetic_atom": -213}, {"order": "spins opposed in 2/3 of the Pu–Pu pairs at 7.47 Å and half at 8.18 Å", "energy_meV_per_magnetic_atom": -212}, {"order": "spins opposed in 2/3 of the Pu–Pu pairs at 7.47 Å and 2/3 at 8.18 Å", "energy_meV_per_magnetic_atom": -206}, {"order": "spins opposed in none of the Pu–Pu pairs at 7.47 Å and all at 8.18 Å", "energy_meV_per_magnetic_atom": -0.1}, {"order": "parallel spins", "energy_meV_per_magnetic_atom": 0}]}, "ground_state": {"method": "r²SCAN+rVV10", "program": "dft", "energy_above_hull_meV_per_atom": 27}, "notes_on_the_results": {"notes": ["By their coarse meshes of k-points, the list's energies can be several meV off.", "The magnetic order is undecided, since the lowest states are too close to rank with confidence. One of them has opposed spins and no net moment, and the values are for another.", "This is the lowest state found from 11 collinear starts. The list's distances and energies, per Pu, are from rougher runs with fewer k-points, on the structure to which parallel spins first relaxed. With the two compared states relaxed and with the full k-points, the best other state (spins opposed in none of the pairs at 7.47 Å and all at 8.18 Å) lies within 0.1 meV per Pu of it. The list leaves out further states, from −0.1 up.", "Parallel spins gain 226 meV per Pu by a distortion that changes the crystal's symmetry, to which an opposed order led, and the comparison allows for that. Much of that gain may come from another filling of the f orbitals, and not from the atoms' moves.", "A distortion to a lower symmetry strains the crystal by up to 1.5% and shifts atoms by up to 0.06 Å, which is averaged out in the structure that is given.", "The list is from before parallel spins gained 226 meV per Pu, so its differences hold much of that gain, and aren't couplings of the spins."]}}